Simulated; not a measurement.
{"formula": "AlTiW2O8", "space_group": "P-1", "property": "orbital make-up of the electronic states", "method": {"name": "r²SCAN+U (U = 1.4 eV on Ti and 3 eV on W), with Löwdin's projections of the states", "program": "our DFT code", "known_error": "In our tests on eleven compounds of Cr to Ni, VASP's U, which acts on other orbitals than our DFT code's, gave the d states 1 to 9 points more of the valence edge, in one made the lowest empty state another band's, and moved the d states' centre up by up to 0.4 eV and the anion's p down by up to 0.6 in the five where those were compared, while another choice of orbitals often changes a share by 10 to 60% of itself."}, "notes": ["Our DFT code projects the states on free atoms' orbitals, made orthogonal by Löwdin's method, and our own script averages over energy, so counts and shares are approximate.", "A shell's centre is the mean energy of the middle 80% of its filled states, over all its element's atoms, and its marks are the means around their 10% and 90% points. Its count includes its share of the bonds, so a formally empty shell has one too.", "What a shell has below the lowest energy that is counted, as in the 2s bands of N, O and F, is left out, so its count can be short.", "Energies are from the valence-band top, and states are counted down to −12 eV. A shell may have gaps between its marks, so its centre is a mean and needn't be a level. Weight in a distant band can pull a mark far out, and the centre too.", "The U lowers the filled states of the shell that it acts on and raises the empty ones, so these figures depend on its size.", "The shares of the highest filled and the lowest empty state are means over any states that are degenerate with them. Those within 0.3 eV can differ, since a flatter band nearby can outweigh that state.", "The rest of the states lies in shells that aren't named, such as most elements' outer s, or in no orbital, as between the atoms. Most metals' empty p shells aren't projected on, so their neighbours' counts and shares take in part of that weight.", "These states are calculated without spin–orbit coupling, which would split W 5d.", "The remaining notes are on the crystal's structure and ground state.", "The gap in r²SCAN+U may be too narrow, but a U on Mo or W can also open a gap in a crystal that is really a metal.", "The magnetic orders were compared without spin–orbit coupling, which is strong on W, and can change which is lowest.", "r²SCAN+U can choose the wrong magnetic order, or give one to a crystal that really has none.", "With a U, an order of the d orbitals can distort a crystal far more than it really does."], "caution": "The crystal's structure or ground state is in some doubt; see the notes after the results.", "structure": {"cell": {"a": 5.014, "b": 5.496, "c": 9.139, "alpha": 89.46, "beta": 89.07, "gamma": 89.05}, "sites": [["Al", "2i", 0.2453, 0.3441, 0.2504], ["Ti", "2i", 0.2491, 0.3521, 0.74], ["W", "2i", 0.2539, 0.8346, 0.001], ["W", "2i", 0.2566, 0.8469, 0.4975], ["O", "2i", 0.0774, 0.6299, 0.6449], ["O", "2i", 0.0858, 0.6076, 0.1357], ["O", "2i", 0.0949, 0.1178, 0.1112], ["O", "2i", 0.0982, 0.1288, 0.6212], ["O", "2i", 0.399, 0.1216, 0.3777], ["O", "2i", 0.4153, 0.6022, 0.3598], ["O", "2i", 0.4176, 0.1331, 0.8838], ["O", "2i", 0.4275, 0.643, 0.8646]], "relaxed_in": "r²SCAN+U (U = 1.4 eV on Ti and 3 eV on W)", "starting_structure": "a calculated one from the Materials Project"}, "values": {"filled_shells": {"Al 3p": {"electrons_per_atom": 0.6, "centre_eV": -6.0, "lower_mark_eV": -7.5, "upper_mark_eV": -3.4}, "Ti 3d": {"electrons_per_atom": 1.9, "centre_eV": -4.95, "lower_mark_eV": -7.1, "upper_mark_eV": -1.5}, "W 5d": {"electrons_per_atom": 3.4, "centre_eV": -4.45, "lower_mark_eV": -7.4, "upper_mark_eV": -0.2}, "O 2p": {"electrons_per_atom": 5.0, "centre_eV": -4.52, "lower_mark_eV": -7.1, "upper_mark_eV": -2.4}}, "shares_within_0.3_eV_of_the_valence_band_top_percent": {"W 5d": 57, "O 2p": 34, "Ti 3d": 6, "Al 3p": 1, "the rest": 3}, "shares_within_0.3_eV_of_the_conduction_band_bottom_percent": {"W 5d": 48, "Ti 3d": 32, "O 2p": 15, "Al 3p": 1, "the rest": 4}, "shares_of_the_highest_filled_state_percent": {"W 5d": 60, "O 2p": 31, "Ti 3d": 5, "Al 3p": 1, "the rest": 2}, "shares_of_the_lowest_empty_state_percent": {"W 5d": 52, "Ti 3d": 25, "O 2p": 16, "Al 3p": 1, "the rest": 5}}, "ground_state": {"method": "r²SCAN+U", "program": "our DFT code", "energy_above_hull_meV_per_atom": 45, "magnetic_order": "antiferromagnetic"}, "notes_on_the_results": {"notes": ["The remaining notes are on the crystal's structure and ground state.", "The crystal's relaxation began in space group P2/c with 24 atoms in the primitive cell, and didn't keep that symmetry.", "Against the structure on which the magnetic orders were first compared, the lowest one's relaxation strains the crystal by up to 1.1% and shifts atoms by up to 0.10 Å.", "The electrons with a U may settle in several states, and this is the lowest that a search found in this cell.", "A U works against bonds between atoms of Mo or W, and favours moments in their place. In this crystal, atoms of Mo or W have moments, and their polyhedra share edges or faces. Not all such neighbours really bond. But if these do, their moments, their couplings and the gap may be false, and a form with shorter bonds may be more stable. An oxide may also seem much more stable than it is: of 36 with such moments, the U lowered the energy above the hull in 28, and by over 100 meV per atom in 11."]}, "run_times": {"this_property": ["Our DFT code, r²SCAN+U single point with density of states (24 atoms, 75 k-points, 660-point k-mesh for the density of states, spin-polarised): 4.6 min on 16 vCPUs (AMD EPYC)."]}}